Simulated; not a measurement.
{"material": "amorphous SiO₂/largely crystalline HfO₂ with an oxide layer of 50% Nb and 50% Ti", "family": "dipole layers between amorphous silica and largely crystalline hafnia", "design": {"dopant": "Nb", "codopant": "Ti", "share": 50}, "added_cations_1e14_per_cm2": {"Nb": 3.63, "Ti": 3.63}, "method": "Learned potentials made this structure. NEP89 quenched the two films, and PET-MAD relaxed them, and then, with every mass set to 25 u, melted the middle of the stack at 5000 K, held it at 3200 K for 4.5 ps, cooled it to 1400 K in 9 ps and then to 100 K, and relaxed it. r²SCAN at 500 eV (PAW, Γ point, dipole correction) then relaxed it for up to 12 steps, towards 0.12 eV/Å. Atoms tagged 0 stayed where the potentials put them, and those tagged 2 moved as one body. The undoped stacks' and crystalline oxides' values were calculated beforehand in the DFT code, with the same PAW files. A threshold shift is the vacuum step of a blank, which is the same stack with a layer of HfO₂, less this stack's.", "check_against_measurements": "This method missed its check: for six elements, differences between mean shifts were 0.32 V off, where 0.25 was allowed and predicting no change gives 0.44. That supports a large change's direction, and not its size. The other quantities are unchecked. No measured shift was compared for Nb. Measured with Ti alone, in other stacks: about +0.25 V for 1 nm of its oxide (Maeng et al., Applied Physics Letters 96, 082905, 2010).", "limits": "There is no silicon channel, gate metal or fixed charge, and the layer was put at the interface by hand. The potentials have no explicit long-range electrostatics. PET-MAD's energies favour large dipoles more than r²SCAN's do, so it probably exaggerates differences between layers. The slab's free faces can set its gap. The melt's height is fixed by an assumed volume for each oxide, which the added thickness mostly repeats.", "note": "This is one small glass. Its step scatters from glass to glass by 0.6 to 1.2 V, depending on the layer, so only the mean of many is a prediction. A state's shares are as the DFT code divides it among the atoms, and another division would give other shares.", "zero_of_the_shifts": "The blank only adds HfO₂ to HfO₂, which should shift nothing, yet its vacuum step lies 0.26 ± 0.05 V from that of the stack with no layer, for an unknown cause. So the zero of these shifts is unsure by about that much, and those from the blank were mostly more negative than the measured ones. This layer's mean shift is negative from the blank and positive from the stack with no layer, so the calculation doesn't show which way it moves a threshold.", "threshold_shift_of_all_cells_V": {"mean": -0.101, "standard_error": 0.06, "cells": 127, "mean_from_the_stack_with_no_layer": 0.162}, "r2SCAN": {"vacuum_step_hafnia_less_silica_eV": -0.659, "slab_gap_eV": 2.869, "highest_filled_state_shares": {"O": 0.95, "Si": 0.0, "Hf": 0.05, "Nb": 0.0, "Ti": 0.0}, "lowest_empty_state_shares": {"O": 0.27, "Si": 0.01, "Hf": 0.01, "Nb": 0.38, "Ti": 0.32}, "threshold_shift_V": -0.759, "largest_force_left_eV_per_angstrom": 0.077, "dopants": {"Nb": {"effective_coordination_number": 5.19, "oxygen_bond_angstrom": 1.967, "share_of_its_oxygens_on_Si": 0.15, "share_of_its_oxygens_on_Hf": 0.7}, "Ti": {"effective_coordination_number": 4.52, "oxygen_bond_angstrom": 1.885, "share_of_its_oxygens_on_Si": 0.26, "share_of_its_oxygens_on_Hf": 0.63}}, "Si_O_Si_bridges": 43, "oxygens_on_one_Si": 10, "O_O_bonds": 0}, "structure_from_the_learned_potentials": {"cell_angstrom": [10.5, 10.5, 30.0], "elements": "O O O O O O Si O O O O O Si Si O O Si O O Si O O Si Si O O O Si O Si Si O O O O O Si O O O Si O O Si Si Si O Si Si Si Si Si O O Si Si O O O O O Si O O Si O O O O O O O Hf O Hf Hf O Hf Hf Hf O Hf O O O O O O O Hf Hf O Hf Hf O O O O Hf O O O Hf O O O O Hf O O O O O Hf O O O Hf Hf Hf O Hf O O O Hf Hf O O O O O O O O O O Hf Hf O O O Hf O Nb O O O Nb Ti Ti O O O O O O O O Ti Nb O O O O O Ti O O Nb", "tags": "11011101000011110100001111110101011001101010001011111001111110011000000121112121222212212121211121221121211211122111211112222122112212222121112211111111111111111111111111", "positions_angstrom": [[6.992, 4.305, 11.607], [2.557, 7.728, 11.91], [5.738, 10.232, 6.595], [5.029, 3.761, 13.268], [2.952, 2.448, 12.57], [5.445, 2.302, 11.206], [6.43, 6.566, 7.823], [3.424, 9.759, 15.559], [1.25, 0.537, 7.708], [0.655, 1.933, 5.588], [3.642, 8.702, 7.033], [6.142, 5.999, 9.345], [8.019, 2.293, 15.257], [5.118, 6.811, 10.321], [10.038, 1.374, 9.4], [4.32, 10.494, 10.996], [0.728, 7.141, 8.224], [2.227, 1.625, 9.821], [9.621, 7.134, 5.677], [8.644, 1.46, 8.562], [10.139, 5.967, 7.981], [3.02, 0.403, 5.915], [4.581, 2.356, 12.613], [0.031, 9.265, 13.058], [7.956, 1.858, 11.981], [9.893, 5.682, 14.924], [5.927, 6.064, 13.684], [1.986, 2.74, 13.858], [0.461, 9.756, 5.482], [5.316, 9.498, 11.834], [0.999, 1.764, 8.744], [4.739, 5.711, 11.431], [2.16, 6.698, 7.572], [1.003, 7.197, 9.801], [1.663, 9.417, 13.609], [4.944, 6.432, 7.109], [1.363, 0.512, 6.091], [7.631, 2.456, 9.501], [6.718, 4.85, 18.956], [7.773, 0.113, 8.336], [3.209, 0.284, 9.832], [8.379, 9.39, 6.166], [8.955, 3.222, 14.319], [7.14, 9.61, 7.223], [4.124, 10.233, 6.972], [3.674, 7.267, 7.744], [8.826, 1.807, 16.57], [10.28, 2.947, 6.572], [10.242, 4.162, 14.667], [7.924, 0.54, 12.896], [1.541, 8.333, 10.781], [7.026, 2.76, 10.998], [0.863, 3.863, 13.519], [0.056, 8.493, 7.628], [9.87, 8.713, 6.176], [2.949, 8.33, 13.377], [1.255, 1.347, 14.287], [6.773, 10.061, 12.287], [8.681, 8.176, 16.609], [6.756, 3.172, 15.733], [10.003, 8.14, 14.027], [9.252, 5.818, 6.625], [8.962, 2.128, 7.11], [5.687, 8.151, 11.028], [5.754, 4.978, 12.489], [9.746, 4.379, 5.981], [3.961, 7.389, 9.339], [6.796, 8.162, 7.886], [7.65, 5.815, 7.03], [4.055, 0.388, 8.466], [0.745, 3.134, 7.888], [2.209, 9.52, 9.922], [5.151, 6.751, 22.988], [2.697, 4.045, 18.353], [1.572, 0.529, 19.073], [6.838, 8.419, 20.394], [5.15, 2.867, 24.461], [5.5, 0.785, 18.859], [3.4, 4.163, 24.091], [10.408, 3.19, 20.477], [1.651, 2.868, 24.463], [6.902, 9.414, 24.088], [10.401, 0.384, 22.702], [6.9, 2.913, 22.506], [4.558, 4.824, 16.159], [5.153, 8.119, 24.459], [5.15, 0.06, 24.513], [1.718, 9.551, 20.529], [3.399, 2.912, 22.506], [10.255, 7.407, 15.824], [3.401, 9.414, 24.088], [2.778, 3.268, 15.182], [6.898, 4.163, 24.091], [8.604, 5.764, 19.206], [5.029, 9.616, 19.982], [1.663, 4.345, 20.631], [3.401, 0.385, 22.699], [7.248, 9.869, 18.818], [8.649, 6.75, 22.989], [10.404, 8.164, 22.502], [10.26, 9.97, 18.943], [8.922, 1.643, 20.92], [10.401, 9.411, 24.09], [1.602, 1.759, 20.754], [3.402, 5.636, 22.702], [8.6, 7.006, 20.87], [5.191, 1.779, 20.778], [1.65, 6.749, 22.986], [4.89, 4.316, 20.664], [7.211, 1.865, 19.097], [5.18, 3.125, 17.965], [8.651, 8.118, 24.46], [8.65, 0.06, 24.518], [6.622, 3.375, 20.452], [7.181, 7.316, 18.756], [5.156, 7.252, 20.899], [10.402, 2.911, 22.509], [6.804, 8.406, 17.042], [10.411, 8.443, 20.402], [3.38, 3.16, 20.311], [4.505, 1.579, 16.102], [5.152, 1.5, 22.988], [3.402, 8.163, 22.504], [1.65, 5.309, 24.514], [5.15, 5.309, 24.515], [1.569, 5.756, 19.083], [1.651, 1.5, 22.99], [8.652, 2.869, 24.464], [6.579, 6.259, 16.308], [1.502, 6.664, 16.912], [8.647, 5.309, 24.517], [6.899, 5.636, 22.701], [1.639, 7.007, 20.805], [6.904, 8.164, 22.503], [1.65, 8.118, 24.458], [6.903, 0.388, 22.701], [1.652, 0.059, 24.516], [3.448, 8.304, 20.338], [10.4, 4.163, 24.093], [8.435, 4.495, 17.285], [8.648, 9.565, 20.794], [6.304, 8.986, 15.046], [8.653, 1.501, 22.992], [10.398, 5.636, 22.703], [3.436, 2.841, 16.925], [3.175, 7.026, 18.746], [4.394, 9.111, 13.159], [3.468, 1.559, 18.843], [5.185, 10.452, 15.128], [4.976, 6.335, 15.264], [1.769, 0.136, 15.552], [9.433, 10.467, 13.047], [1.878, 1.286, 16.969], [10.334, 1.952, 18.81], [1.05, 9.081, 16.215], [4.656, 7.681, 16.69], [8.58, 4.248, 20.584], [2.798, 9.441, 18.276], [4.949, 1.109, 13.575], [9.764, 3.186, 17.416], [6.382, 4.444, 17.098], [10.326, 7.023, 18.934], [0.219, 8.903, 11.508], [10.373, 4.519, 18.813], [0.358, 3.611, 16.101], [3.22, 7.248, 14.562], [8.703, 0.446, 19.505], [5.717, 10.245, 17.038], [7.459, 0.986, 14.429], [2.825, 8.065, 17.008]]}, "structure_after_r2SCAN": {"cell_angstrom": [10.5, 10.5, 30.0], "elements": "O O O O O O Si O O O O O Si Si O O Si O O Si O O Si Si O O O Si O Si Si O O O O O Si O O O Si O O Si Si Si O Si Si Si Si Si O O Si Si O O O O O Si O O Si O O O O O O O Hf O Hf Hf O Hf Hf Hf O Hf O O O O O O O Hf Hf O Hf Hf O O O O Hf O O O Hf O O O O Hf O O O O O Hf O O O Hf Hf Hf O Hf O O O Hf Hf O O O O O O O O O O Hf Hf O O O Hf O Nb O O O Nb Ti Ti O O O O O O O O Ti Nb O O O O O Ti O O Nb", "tags": "11011101000011110100001111110101011001101010001011111001111110011000000121112121222212212121211121221121211211122111211112222122112212222121112211111111111111111111111111", "positions_angstrom": [[7.055, 4.381, 11.575], [2.548, 7.75, 11.926], [5.738, 10.232, 6.595], [5.149, 3.831, 13.279], [3.008, 2.628, 12.527], [5.476, 2.396, 11.174], [6.43, 6.566, 7.823], [3.468, 9.886, 15.539], [1.25, 0.537, 7.708], [0.655, 1.933, 5.588], [3.642, 8.702, 7.033], [6.142, 5.999, 9.345], [8.053, 2.416, 15.217], [5.135, 6.845, 10.32], [10.04, 1.364, 9.392], [4.348, 10.557, 10.981], [0.728, 7.141, 8.224], [2.227, 1.631, 9.816], [9.621, 7.134, 5.677], [8.644, 1.46, 8.562], [10.139, 5.967, 7.981], [3.02, 0.403, 5.915], [4.629, 2.47, 12.589], [0.066, 9.36, 13.028], [7.985, 1.925, 11.942], [9.915, 5.808, 14.908], [6.016, 6.17, 13.656], [2.029, 2.891, 13.808], [0.461, 9.756, 5.482], [5.338, 9.552, 11.813], [0.999, 1.764, 8.744], [4.778, 5.762, 11.45], [2.16, 6.698, 7.572], [1.002, 7.214, 9.8], [1.701, 9.526, 13.556], [4.944, 6.432, 7.109], [1.363, 0.512, 6.091], [7.652, 2.49, 9.471], [6.751, 4.988, 18.908], [7.773, 0.113, 8.336], [3.218, 0.3, 9.834], [8.379, 9.39, 6.166], [8.984, 3.342, 14.271], [7.14, 9.61, 7.223], [4.124, 10.233, 6.972], [3.674, 7.267, 7.744], [8.869, 1.932, 16.523], [10.28, 2.947, 6.572], [10.266, 4.292, 14.626], [7.948, 0.619, 12.867], [1.546, 8.349, 10.781], [7.059, 2.835, 10.966], [0.886, 3.995, 13.478], [0.056, 8.493, 7.628], [9.87, 8.713, 6.176], [2.96, 8.413, 13.363], [1.336, 1.472, 14.223], [6.788, 10.132, 12.277], [8.726, 8.353, 16.577], [6.786, 3.29, 15.694], [10.048, 8.247, 14.013], [9.252, 5.818, 6.625], [8.962, 2.128, 7.11], [5.707, 8.208, 10.99], [5.837, 5.057, 12.488], [9.746, 4.379, 5.981], [3.961, 7.389, 9.339], [6.796, 8.162, 7.886], [7.65, 5.815, 7.03], [4.055, 0.388, 8.466], [0.745, 3.134, 7.888], [2.239, 9.522, 9.921], [5.186, 6.914, 22.955], [2.731, 4.187, 18.298], [1.616, 0.668, 19.05], [6.863, 8.57, 20.362], [5.185, 3.03, 24.428], [5.527, 0.949, 18.81], [3.435, 4.326, 24.058], [10.46, 3.345, 20.443], [1.686, 3.031, 24.431], [6.937, 9.578, 24.056], [10.436, 0.548, 22.67], [6.935, 3.077, 22.474], [4.614, 4.984, 16.095], [5.188, 8.283, 24.426], [5.185, 0.223, 24.48], [1.768, 9.702, 20.49], [3.434, 3.076, 22.474], [10.292, 7.536, 15.811], [3.436, 9.577, 24.056], [2.817, 3.425, 15.127], [6.933, 4.327, 24.058], [8.642, 5.909, 19.175], [5.052, 9.756, 19.909], [1.712, 4.5, 20.594], [3.436, 0.549, 22.666], [7.279, 10.021, 18.794], [8.684, 6.913, 22.956], [10.439, 8.327, 22.47], [10.296, 10.115, 18.935], [8.956, 1.81, 20.884], [10.436, 9.574, 24.057], [1.639, 1.912, 20.726], [3.437, 5.799, 22.669], [8.639, 7.159, 20.831], [5.229, 1.93, 20.735], [1.685, 6.913, 22.954], [4.938, 4.456, 20.614], [7.238, 2.016, 19.064], [5.198, 3.251, 17.895], [8.686, 8.282, 24.427], [8.685, 0.224, 24.485], [6.674, 3.52, 20.423], [7.222, 7.462, 18.73], [5.195, 7.41, 20.862], [10.436, 3.074, 22.476], [6.858, 8.556, 17.026], [10.449, 8.586, 20.37], [3.421, 3.307, 20.288], [4.497, 1.696, 16.073], [5.187, 1.664, 22.956], [3.437, 8.326, 22.472], [1.685, 5.472, 24.481], [5.185, 5.473, 24.483], [1.607, 5.908, 19.041], [1.686, 1.663, 22.958], [8.687, 3.032, 24.431], [6.649, 6.398, 16.29], [1.538, 6.79, 16.879], [8.682, 5.473, 24.484], [6.934, 5.799, 22.668], [1.667, 7.162, 20.766], [6.939, 8.328, 22.471], [1.685, 8.281, 24.425], [6.938, 0.551, 22.668], [1.686, 0.222, 24.484], [3.485, 8.442, 20.3], [10.435, 4.327, 24.06], [8.466, 4.602, 17.26], [8.676, 9.715, 20.775], [6.294, 9.065, 15.008], [8.688, 1.664, 22.959], [10.433, 5.799, 22.67], [3.439, 2.978, 16.879], [3.214, 7.164, 18.71], [4.406, 9.167, 13.118], [3.496, 1.701, 18.817], [5.228, 10.574, 15.105], [5.068, 6.492, 15.238], [1.815, 0.272, 15.516], [9.458, 10.554, 13.015], [1.897, 1.423, 16.93], [10.389, 2.097, 18.777], [1.088, 9.204, 16.158], [4.714, 7.82, 16.699], [8.626, 4.402, 20.549], [2.816, 9.58, 18.205], [4.949, 1.196, 13.53], [9.8, 3.306, 17.39], [6.415, 4.57, 17.065], [10.356, 7.177, 18.891], [0.23, 8.957, 11.488], [10.412, 4.666, 18.777], [0.38, 3.729, 16.057], [3.234, 7.391, 14.597], [8.737, 0.585, 19.494], [5.819, 10.42, 16.977], [7.49, 1.098, 14.394], [2.87, 8.19, 16.952]]}, "run_times": ["melt and quench of 2 cells with the learned potential PET-MAD, 64 runs (170 atoms): 3,146 to 6,176 s each on 4 vCPUs (AMD EPYC, Intel Xeon).", "r²SCAN relaxation, 128 runs (170 atoms): 121 to 944 s each on 16 vCPUs (AMD EPYC, Intel Xeon).", "HSE06 single point, 4 runs (170 atoms): 525 to 1,645 s each on 16 vCPUs (AMD EPYC, Intel Xeon)."]}